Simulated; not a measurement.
{"formula": "TlGdMnSe3", "space_group": "Cmcm", "property": "relaxed structure and formation energy", "method": {"name": "r²SCAN+rVV10", "program": "our DFT code"}, "notes": ["A learned potential took the relaxation's first steps, and DFT finished it. No distortion of lower symmetry was looked for, except any that an order of spins or orbitals brings, so the crystal may be unstable against one.", "The values with spin–orbit coupling rest on a further run, with no atom moved and the spins started along c. All the others leave it out. In our tests on six compounds, our DFT code and VASP differed by 0.01 eV per atom on average in the coupling's effect on the formation energy.", "The hull is built from a list of measured and predicted phases of these elements, in the same method. Most of those were relaxed by a learned potential and then loosely by DFT, which in a few left the potential's cell as it was.", "In our tests the cohesive energies of 22 transition metals missed by 0.4 eV per atom on average, and a compound carries its elements' errors in proportion.", "Without spin–orbit coupling, which lowers free atoms of Tl, Pb, Bi and Po, the cohesive energy is too high.", "A label such as Se1 counts that element's sites, in the structure's order.", "Our list of phases has no other structure of this formula, so none was compared.", "Its gap is called direct or indirect in the zone of the magnetic cell, which is twice as large as the crystal's primitive cell and folds its bands.", "Without a U, the gap in r²SCAN+rVV10 of a compound with moments on an open d shell can be several times too narrow.", "r²SCAN+rVV10 can choose the wrong magnetic order, or give one to a crystal that really has none."], "caution": "Some of these results are doubtful; see the notes after them.", "values": {"formation_energy_eV_per_atom": -1.325, "energy_above_hull_meV_per_atom": 34, "cohesive_energy_eV_per_atom": 4.36, "band_gap_eV": 1.77, "gap_is_direct": false, "least_direct_gap_eV": 1.88, "density_g_per_cm3": 6.63, "volume_Å3_per_atom": 27.29, "magnetic_order": "antiferromagnetic", "kind_of_order_is_decided_in_this_method": true, "net_moment_μB_per_formula_unit": 0.0, "formation_energy_with_spin_orbit_eV_per_atom": -1.297, "band_gap_with_spin_orbit_eV": 1.73, "dimensions_of_bonding": 3, "is_polar": false, "nearest_neighbours_Å": {"Mn–Se": 2.48, "Gd–Se": 2.89, "Tl–Se": 3.35}, "neighbours": {"Tl": "8 Se (2 at 3.35, 4 at 3.42 and 2 at 3.79 Å) and 2 Mn at 3.65 Å [1 more Se at 4.49 Å]", "Gd": "6 Se (4 at 2.89 and 2 at 2.91 Å) [GdSe₆ octahedron]", "Mn": "4 Se (2 at 2.48 and 2 at 2.56 Å), 4 Gd at 3.52 Å and 2 Tl at 3.65 Å [MnSe₄ tetrahedron, angles 108 to 117°]", "Se1": "2 Mn at 2.56 Å (109° apart), 2 Gd at 2.91 Å and 2 Tl at 3.35 Å", "Se2": "1 Mn at 2.48 Å, 2 Gd at 2.89 Å and 3 Tl (2 at 3.42 and 1 at 3.79 Å)"}, "lowest_mixture_of_other_formulas": [{"formula": "TlGdSe2", "space_group": "R-3m", "share_of_atoms": 0.667, "formation_energy_eV_per_atom": -1.573, "structure_is_from": "the Materials Project"}, {"formula": "MnSe", "space_group": "P6_3/mmc", "share_of_atoms": 0.333, "formation_energy_eV_per_atom": -0.93, "structure_is_from": "the Materials Project"}], "energy_above_that_mixture_meV_per_atom": 34}, "structure": {"cell": {"a": 4.16, "b": 14.211, "c": 11.08}, "sites": [["Tl", "4c", 0, 0.2531, 0.25], ["Gd", "4a", 0, 0, 0], ["Mn", "4c", 0, 0.5421, 0.25], ["Se", "4c", 0, 0.9375, 0.25], ["Se", "8f", 0, 0.3666, 0.5594]], "relaxed_in": "r²SCAN+rVV10", "before_relaxation": {"source": "a calculated one from the Open Quantum Materials Database", "space_group": "Cmcm", "cell": {"a": 4.183, "b": 14.674, "c": 11.111}, "sites": [["Tl", "4c", 0, 0.2507, 0.25], ["Gd", "4a", 0, 0, 0], ["Mn", "4c", 0, 0.5402, 0.25], ["Se", "4c", 0, 0.9367, 0.25], ["Se", "8f", 0, 0.3696, 0.5611]]}}, "notes_on_the_results": {"notes": ["Through its 8 Se, Tl shares faces with 2 Tl, edges with 4 Tl, 6 Gd and 3 Mn, and corners with 4 Gd and 4 Mn. Through its 6 Se, Gd shares edges with 6 Tl, 2 Gd and 4 Mn, and corners with 4 Tl and 2 Gd (Gd–Se–Gd 144°). Through its 4 Se, Mn shares edges with 3 Tl and 4 Gd, and corners with 4 Tl and 2 Mn (Mn–Se–Mn 109°).", "The formation energy is relative to hcp Tl, ferromagnetic hcp Gd, antiferromagnetic δ-Mn (lower in r²SCAN+rVV10 than its usual form) and trigonal Se.", "In its magnetic order, a distortion shifts atoms by up to 0.01 Å, which is averaged out in the structure that is given."], "on_the_method": {"known_error": "On compounds with a large volume per atom in our tests, it missed measured formation enthalpies by 0.06 eV per atom and volumes by 1.7% on average. Its competing phases and elements may have used any of our builds. Put on one zero, their energies agreed within 0.13 meV per atom in nine of ten, but about one magnetic run in fifty ended in another state."}}, "run_times": {"relaxation_and_ground_state": ["The learned potential PET-OMat, first guess at the structure, which DFT may not use (12 atoms): 7 s on 4 vCPUs (AMD EPYC).", "Our DFT code, r²SCAN+rVV10 single point, 7 runs (12 atoms, spin-polarised): from 10 s (24 k-points) to 18 s (40 k-points, light settings) on 4 vCPUs (AMD EPYC), summing to 1.7 min.", "Our DFT code, r²SCAN+rVV10 single point, 6 runs (24 atoms, spin-polarised, light settings): from 11 s to 19 s (both of those: 20 k-points) on 16 vCPUs (Intel Xeon), summing to 85 s.", "Our DFT code, r²SCAN+rVV10 relaxation, 4 runs (spin-polarised): from 16 s (12 atoms, 108 k-points, 3 steps) to 75 s (24 atoms, 60 k-points, 2 steps) on 16 vCPUs (Intel Xeon), summing to 2.5 min.", "Our DFT code, r²SCAN+rVV10 single point with band energies, 3 runs (24 atoms, spin-polarised): from 55 s (12 k-points, bands at 16 k-points) to 2.8 min (60 k-points, bands at 69 k-points) on 16 vCPUs (Intel Xeon), summing to 6.1 min.", "Our DFT code, r²SCAN+rVV10+SOC single point with band energies (24 atoms, 12 k-points, bands at 16 k-points): 1.7 min on 16 vCPUs (Intel Xeon).", "Together these used 3.2 vCPU-hours."]}}